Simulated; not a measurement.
{"formula": "BaMn2As2", "space_group": "I4/mmm", "property": "relaxed structure and ground state", "method": {"name": "PBE+U (U = 3.9 eV on Mn)", "program": "dft", "in_general": "The crystal is relaxed with density functional theory in a plane-wave PAW code, using PBE+U, with spin. That is PBE, a GGA functional, with Dudarev's U of 2.4 eV on V, 2.8 eV on Cr, 3.9 eV on Mn, 3.5 eV on Fe, 3.32 eV on Co, 6.2 eV on Ni, 4.38 eV on Mo and 6.2 eV on W. DFT starts from a learned potential's guess (PET-MAD or PET-OMat) where that lies near the starting structure, and from the starting structure too where the guess goes far. A few collinear magnetic orders are tried wherever a moment survives, and the relaxation keeps the starting symmetry unless such an order, or an order of the orbitals, lowers it. All this is at 0 K, for perfectly ordered crystals, without zero-point energy, spin–orbit coupling or long-range dispersion forces. Each U acts on the metal's d orbitals, made orthogonal to its neighbours' orbitals. The values are those that Wang et al. use (2021, Sci. Rep. 11, 15496), but we refitted V's, Cr's and Fe's to measured enthalpies, since theirs act on other orbitals and are too strong on these. With a U the d electrons can settle in several states. So where a magnetic ion's electrons have a choice of orbitals, or a magnet has little or no gap, the DFT code searches for the lowest state within the cell. Where its orbitals have less symmetry than the crystal, the atoms are free to follow.", "caveats": ["The U was chosen for oxides and halides, and favours moments. In our tests of r²SCAN+U the alloy FeAl, which has no magnetic order, got 2.7 μB on Fe."]}, "notes": ["The U was chosen for oxides and halides, and favours moments. In our tests of r²SCAN+U the alloy FeAl, which has no magnetic order, got 2.7 μB on Fe."], "values": {"volume_Å3_per_atom": 25.1, "density_g_per_cm3": 5.25, "band_gap_eV": 0.65, "least_direct_gap_eV": 0.82, "magnetic_order": "antiferromagnetic", "net_spin_moment_μB_per_formula_unit": 0.0, "largest_atomic_spin_moment_μB": 4.33}, "structure": {"cell": {"a": 4.28, "c": 13.703}, "sites": [["Ba", "2a", 0, 0, 0], ["Mn", "4d", 0, 0.5, 0.25], ["As", "4e", 0, 0, 0.3644]], "relaxed_in": "PBE+U (U = 3.9 eV on Mn)", "starting_structure": "a calculated one from the Materials Project", "before_relaxation": {"space_group": "I4/mmm", "cell": {"a": 4.264, "c": 13.381}, "sites": [["Ba", "2a", 0, 0, 0], ["Mn", "4d", 0, 0.5, 0.25], ["As", "4e", 0, 0, 0.3619]]}}, "notes_on_the_results": {"notes": ["Relaxed BaMn₂As₂: space group I4/mmm, 5 atoms in the primitive cell, 25.10 Å³ per atom, 5.25 g/cm³", "Neighbours: Ba has 8 As at 3.55 Å [BaAs₈ cube]. Mn has 4 As at 2.65 Å and 4 Mn at 3.03 Å [MnAs₄ tetrahedron]. As has 4 Mn at 2.65 Å and 4 Ba at 3.55 Å.", "DFT ends in this structure both from the starting structure and from a learned potential's guess.", "Formation energy: not given, since in PBE+U it is measured from an energy of Mn fitted to oxides and halides, which may not hold here. In our tests in r²SCAN+U such fitted energies put FeS₂, MoS₂, VN, WC and NiAl 0.3 to 0.6 eV per atom above their measured enthalpies.", "Energy above competing phases: not given, for the same reason.", "Magnetism: antiferromagnetic, with no net moment. Spins are opposed in all of the Mn–Mn pairs at 3.03 Å and in none at 4.28 Å. The spins form alternating (101) layers, 2.0 Å apart. The moments within atomic spheres, whose radii are about 0.4 of each atom's shortest bond and so grow with it, are Mn ±4.33 μB.", "This is the lowest state found from seven collinear starts. On the structure relaxed from parallel spins, rougher runs with fewer k-points give the states these energies in meV per Mn, by the share of Mn–Mn pairs that are opposed: this order (all at 3.08 Å and all at 6.80 Å), −205; all at 3.08 Å and none at 6.80 Å, −198; half at 3.08 Å and all at 6.80 Å, −143; half at 3.08 Å and none at 6.80 Å, −139; parallel, 0. With each relaxed and with the full k-points, this state lies 222 meV per Mn below parallel spins. The list leaves out further states, from −126 up. In the list, the state at 0 is a metal.", "Occupations of the d shells' natural orbitals, out of 1 for each spin, with U = 3.9 eV on Mn: Mn, majority 0.99 × 5 and minority 0.10, 0.09 × 2, 0.08, 0.05.", "Band gap (PBE+U): 0.65 eV, indirect, from Γ to a point near k = (0, 0, 0.72). The least direct gap is 0.82 eV, at Γ. Here k is in the reciprocal axes of the conventional cell."], "on_the_method": {"caveats": ["Formation energy: not given, since in PBE+U it is measured from an energy of Mn fitted to oxides and halides, which may not hold here. In our tests in r²SCAN+U such fitted energies put FeS₂, MoS₂, VN, WC and NiAl 0.3 to 0.6 eV per atom above their measured enthalpies."]}}, "run_times": {"this_calculation": ["PBE+U single point, 14 runs (spin-polarised): from 5 s (5 atoms, 72 k-points) to 15 s (5 atoms, 800 k-points) on 4 vCPUs (AMD EPYC), summing to 2.3 min.", "PBE+U search for the lowest filling of the orbitals, 2 runs (5 atoms, 32 k-points, spin-polarised, light settings): 8 to 19 s each on 4 vCPUs (AMD EPYC).", "PBE+U single point (5 atoms, 100 k-points, spin-polarised): 17 s on 4 vCPUs (AMD EPYC).", "PBE+U relaxation, 4 runs (5 atoms, spin-polarised): from 7 s (147 k-points, 4 steps) to 18 s (400 k-points, 7 steps) on 4 vCPUs (AMD EPYC), summing to 54 s.", "PBE+U single point with band energies, 2 runs (5 atoms, 288 k-points, spin-polarised): 16 s (bands at 9 k-points) and 41 s (bands at 112 k-points) on 4 vCPUs (AMD EPYC).", "Together these used 19 vCPU-minutes."]}}